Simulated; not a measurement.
{"formula": "MgGa2SnAs4", "space_group": "I-42m", "property": "point defect", "of": {"defect": "Mg on Ga's site"}, "method": {"name": "r²SCAN+rVV10 supercell at one k-point, searched from several starting structures in PBEsol, corrected for its size, and set against HSE06's band edges", "program": "VASP 6.6.1, with our DFT code for the band edges and the permittivity, and pydefect 0.10.1 for the correction", "known_error": "This sort of defect wasn't checked systematically, but donors' levels deeper than 0.1 eV were 0.4 eV from measured ones on average, and anion vacancies' 0.6 eV; formation energies were 0.5 eV off for Schottky and Frenkel pairs, nearly all in halides, and a like calculation of neutral oxygen vacancies was 0.8 eV off."}, "notes": ["Charges from +1 to −1 were calculated, in a supercell of 48 atoms whose images lie 10.9 Å apart. There, at one mean-value k-point, away from Γ, VASP relaxed eight defect structures with PBEsol, and then, with r²SCAN+rVV10, the best at each charge that the defect held. A relaxation stops, often at its first step in the second functional, once it is predicted to gain under 4 meV more in the first or 8 meV in the second, and that gain is counted. One that runs out of steps may have up to 50 meV left. The size correction (after Kumagai and Oba) uses a static permittivity of 13.2 to 13.4 by axis.", "Only the nearest neighbours are listed, so longer bonds may be left out.", "The remaining notes are on the crystal's structure and ground state.", "With spin–orbit coupling a gap in r²SCAN+rVV10 is usually too narrow, so it needn't be nearer the real one than the gap without."], "caution": "Some of these results are doubtful; see the notes after them.", "structure": {"cell": {"a": 5.819, "c": 11.735}, "sites": [["Mg", "2a", 0, 0, 0], ["Ga", "4d", 0, 0.5, 0.25], ["Sn", "2b", 0, 0, 0.5], ["As", "8i", 0.2471, 0.2471, 0.1333]], "relaxed_in": "r²SCAN+rVV10", "starting_structure": "a calculated one from the Alexandria database"}, "values": {"host_band_gap_eV": 1.17, "stable_charges": [0, -1], "transition_levels": [{"charges": "0/-1", "above_valence_band_eV": 0.03, "below_conduction_band_eV": 1.14, "kind": "shallow acceptor"}], "formation_energy_with_fermi_level_at_valence_band_top_eV": {"0": 0.87, "-1": 0.9}, "formation_energy_with_fermi_level_in_mid_gap_eV": 0.31, "growth_for_these_energies": {"favours_the_defect": "most", "chemical_potentials_from_elements_at_0_K_eV": {"Mg": -1.26, "Ga": -0.82}, "in_equilibrium_with": ["the phases into which the crystal would decompose, in its place", "solid GaAs from the Materials Project", "solid Mg₃As₂ from the Materials Project", "solid MgAs₄ from the Materials Project"]}, "opposite_growth": {"chemical_potentials_from_elements_at_0_K_eV": {"Mg": -1.32, "Ga": -0.78}, "in_equilibrium_with": ["the phases into which the crystal would decompose, in its place", "solid GaAs from the Materials Project", "solid MgSnAs₂ from the Materials Project", "solid SnAs from the Materials Project"], "adds_to_formation_energy_eV": 0.11}}, "ground_state": {"method": "r²SCAN+rVV10", "program": "our DFT code", "energy_above_hull_meV_per_atom": 24, "magnetic_order": "none"}, "notes_on_the_results": {"notes": ["Aligned by the mean electrostatic potential, HSE06's valence-band top lies 0.17 eV below r²SCAN+rVV10's, and its conduction-band bottom 0.19 eV above r²SCAN+rVV10's, whose gap is 0.81 eV with the supercell's settings. These values leave out spin–orbit coupling, which narrows the ground state's gap by 0.10 eV. Unless it is said below, a deep level stays put while those edges move, so its depth changes by that edge's shift.", "The level (0/−1) is shallow: no deeper state of its hole was found by a search that began in PBEsol, and a hydrogen-like model with a calculated band mass of 0.36 free-electron masses binds it by roughly 0.028 eV.", "At a charge of −1, it has 4 As at 2.56 Å, where Ga had 4 As at 2.47 Å.", "These energies put the crystal 24 meV per atom above its competing phases of other formulas, which is within the functional's error, so it is taken as level with them, which narrows the chemical potentials' range or fixes them.", "With the Fermi level at the valence-band top, the formation energy is 1.41 eV at a charge of +1. By these runs that charge is never stable, and in a larger cell the defect may not keep it.", "With the Fermi level less than 0.27 eV below the conduction-band bottom its energy is below zero, so it would form until it had pushed the Fermi level back.", "The remaining notes are on the crystal's structure and ground state.", "At its size, the gap in r²SCAN+rVV10 is typically 20 to 40% too narrow, by our tests, and can be under half the real one."]}, "run_times": {"this_property": ["Our DFT code, r²SCAN single point, 2 runs (8 atoms): 5 s (75 k-points) and 13 s (200 k-points) on 4 vCPUs (Intel Xeon).", "Our DFT code, r²SCAN single point with band energies, 3 runs (8 atoms): from 6 s (5×5×5 k-mesh, bands at 4 k-points) to 12 s (147 k-points, bands at 70 k-points) on 4 vCPUs, summing to 28 s.", "Our DFT code, HSE06 single point with band energies (8 atoms, 75 k-points, bands at 1 k-point): 58 s on 16 vCPUs (Intel Xeon).", "Our DFT code, r²SCAN DFPT Γ-point phonons, permittivity and Born charges with their ground state (8 atoms, 147 k-points, further k-points of its own for the field's response): 62 s on 16 vCPUs (AMD EPYC).", "pydefect, finite-size charge corrections, 8 runs: 2 s each on 4 vCPUs (Intel Xeon), summing to 16 s.", "Its runs, timed or not, include those on the perfect crystal, and any on an element, but not those behind its hull of competing phases."]}}